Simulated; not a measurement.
{"formula": "GdI4", "space_group": "C2/m", "property": "electric field gradients and quadrupole couplings", "method": {"name": "r²SCAN+rVV10", "program": "dft", "known_error": "In our tests on 74 crystals, none a known magnet or with a U, 83 quadrupole couplings lay typically 10% from the measured ones, but small ones can be far off, and in four salts with nearly degenerate d orbitals Fe's Mössbauer splittings were mostly 1.6 to 3 times too large."}, "notes": ["The gradients are for atoms at rest. Vzz is the tensor's principal value of largest size. A coupling is the size of eQVzz/h, for the isotope's tabulated quadrupole moment Q (Stone, IAEA, INDC(NDS)-0833, 2021). A site's number counts its element's sites in the structure's order.", "Spin–orbit coupling is left out, which can move the gradients at and beside Gd and I. In our tests it moved some heavy elements' by next to nothing, and Bi's in Bi₂Se₃ by over half.", "The gradient at Gd is less sure than the known error says: in our tests on three metals, Gd's was 0.4 to 1.6 times the measured one.", "The gradients are those of the magnetic state, whose order, uneven filling of the orbitals or slight distortion can give a site a gradient or an asymmetry that the structure's symmetry forbids. Where it makes a site's atoms differ, the largest is given. An NQR line leaves out the hyperfine field of that order, which would split it.", "The remaining notes are on the crystal's structure and ground state.", "The gap of a halide in r²SCAN+rVV10 is typically 25 to 35% too narrow, by our tests.", "With spin–orbit coupling a gap in r²SCAN+rVV10 is usually too narrow, so it needn't be nearer the real one than the gap without.", "r²SCAN+rVV10 can choose the wrong magnetic order, or give one to a crystal that really has none."], "caution": "The crystal's structure or ground state is in some doubt; see the notes after the results.", "structure": {"cell": {"a": 7.617, "b": 13.097, "c": 10.395, "beta": 101.83}, "sites": [["Gd", "4g", 0, 0.1684, 0], ["I", "4i", 0.107, 0, 0.8274], ["I", "4i", 0.3309, 0, 0.5174], ["I", "8j", 0.126, 0.327, 0.8248]], "relaxed_in": "r²SCAN+rVV10", "starting_structure": "a calculated one from the Open Quantum Materials Database"}, "values": {"sites": {"Gd": {"Vzz_1e21_V_per_m2": 0.74, "asymmetry": 0.74, "isotope": "155Gd", "quadrupole_coupling_size_MHz": 22.9, "highest_NQR_line_MHz": 12.4}, "I1": {"Vzz_1e21_V_per_m2": -15.3, "asymmetry": 0.13, "Vzz_axis": "at 89° to its shortest bond (to Gd)", "isotope": "127I", "quadrupole_coupling_size_MHz": 255, "highest_NQR_line_MHz": 76.1}, "I2": {"Vzz_1e21_V_per_m2": 145, "asymmetry": 0.02, "Vzz_axis": "towards a neighbouring I", "isotope": "127I", "quadrupole_coupling_size_MHz": 2412, "highest_NQR_line_MHz": 723}, "I3": {"Vzz_1e21_V_per_m2": -14.0, "asymmetry": 0.09, "Vzz_axis": "at 89° to its shortest bond (to Gd)", "isotope": "127I", "quadrupole_coupling_size_MHz": 232, "highest_NQR_line_MHz": 69.5}}}, "ground_state": {"method": "r²SCAN+rVV10", "program": "dft", "energy_above_hull_meV_per_atom": 71, "magnetic_order": "antiferromagnetic"}, "notes_on_the_results": {"notes": ["By Löwdin's projections, I1's p orbital along the axis of Vzz holds 1.85 electrons, and the two across it 1.73 each on average; I2's p orbital along the axis of Vzz holds 1.05 electrons, and the two across it 1.98 each on average; I3's p orbital along the axis of Vzz holds 1.84 electrons, and the two across it 1.73 each on average. These counts move charge from anions to cations, so they compare only between sites with like neighbours, and to about 0.03 electron. In our tests such counts followed large changes of a gradient, but not always those of about 10%.", "The remaining notes are on the crystal's structure and ground state.", "The crystal's relaxation moved far from the starting structure."]}, "run_times": {"this_property": ["r²SCAN+rVV10 single point with electric field gradients (10 atoms, 81 k-points, spin-polarised): 2.5 min on 16 vCPUs (Intel Xeon).", "r²SCAN+rVV10 single point (10 atoms, 81 k-points, spin-polarised): 1.7 min on 16 vCPUs (Intel Xeon).", "Together these used 67 vCPU-minutes."]}}